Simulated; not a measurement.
{"material": "amorphous SiO₂/largely crystalline HfO₂ with an oxide layer of 50% Be and 50% Ho, at 10.9×10¹⁴ cations/cm²", "family": "thinner and thicker dipole layers between amorphous silica and largely crystalline hafnia", "design": {"dopant": "Ho", "codopant": "Be", "share": 50, "cations": 12}, "added_cations_1e14_per_cm2": {"Be": 5.44, "Ho": 5.44}, "method": "Learned potentials made this structure. NEP89 quenched the two films, and PET-MAD relaxed them, and then, with every mass set to 25 u, melted the middle of the stack at 5000 K, held it at 3200 K for 4.5 ps, cooled it to 1400 K in 9 ps and then to 100 K, and relaxed it. r²SCAN in our DFT code at 500 eV (PAW, Γ point, dipole correction) then relaxed it for up to 12 steps, towards 0.12 eV/Å. Atoms tagged 0 stayed where the potentials put them, and those tagged 2 moved as one body. The undoped stacks' and crystalline oxides' values were calculated beforehand in our DFT code, with the same PAW files. A threshold shift is the vacuum step of a blank, which is the same stack with a layer of HfO₂, less this stack's. The learned potential is poor for open 4f shells, so it melted Y in place of Ho, and only the DFT relaxation tells the two apart. There Ho is trivalent, with its 4f electrons held in the core, so their levels are left out of the gap. The blank's layer has as many cations as this one. What HSE06 adds to the blank is taken from a blank with eight. No cell was tested for whether bonds still join the silica to the hafnia.", "check_against_measurements": "At this dose the method failed its check. With La, Al and Y, mean shifts from the blank were 0.37 V off, where predicting no shift gives 0.29, though the three came out in the measured order. From the stack with no layer, which wasn't the check's zero, they were 0.20 V off. The measured values were interpolated or scaled from other doses, and the other elements and quantities are unchecked at this one. No measured shift was compared for Be. No measured shift was compared for Ho.", "limits": "There is no silicon channel, gate metal or fixed charge, and the layer was put at the interface by hand. The potentials have no explicit long-range electrostatics. PET-MAD's energies favour large dipoles more than r²SCAN's do, so it probably exaggerates differences between layers. The slab's free faces can set its gap. The melt's height is fixed by an assumed volume for each oxide, which the added thickness mostly repeats.", "note": "This is one small glass. Its step scatters from glass to glass by 0.6 to 1.2 V, depending on the layer, so only the mean of many is a prediction. A state's shares are as our DFT code divides it among the atoms, and another division would give other shares.", "caution": "Some of these results are doubtful; see the notes after them.", "zero_of_the_shifts": "The blank only adds HfO₂ to HfO₂, which should shift nothing, yet its vacuum step lies 0.41 ± 0.05 V from that of the stack with no layer, for an unknown cause. So the zero of these shifts is unsure by about that much, and those from the blank were mostly more negative than the measured ones. This layer's mean shift is negative from the blank and positive from the stack with no layer, so the calculation doesn't show which way it moves a threshold.", "threshold_shift_of_all_cells_V": {"mean": -0.375, "standard_error": 0.075, "cells": 128, "mean_from_the_stack_with_no_layer": 0.035}, "r2SCAN": {"vacuum_step_hafnia_less_silica_eV": -0.451, "slab_gap_eV": 4.363, "highest_filled_state_shares": {"O": 0.95, "Si": 0.0, "Hf": 0.03, "Be": 0.01, "Ho": 0.0}, "lowest_empty_state_shares": {"O": 0.68, "Si": 0.26, "Hf": 0.01, "Be": 0.0, "Ho": 0.04}, "threshold_shift_V": -1.541, "largest_force_left_eV_per_angstrom": 0.112, "dopants": {"Be": {"effective_coordination_number": 3.55, "oxygen_bond_angstrom": 1.608, "share_of_its_oxygens_on_Si": 0.38, "share_of_its_oxygens_on_Hf": 0.67}, "Ho": {"effective_coordination_number": 5.53, "oxygen_bond_angstrom": 2.295, "share_of_its_oxygens_on_Si": 0.55, "share_of_its_oxygens_on_Hf": 0.45}}, "Si_O_Si_bridges": 40, "oxygens_on_one_Si": 16, "O_O_bonds": 0}, "structure_from_the_learned_potentials": {"cell_angstrom": [10.5, 10.5, 30.0], "elements": "O O Si O Si Si Si O O O O Si O O O O O O O Si O Si O Si O Si Si O O Si O Si O O O O O Si O O Si O Si Si O O Si O O O O Si Si O O O Si O Si O O O O O O O O Si O Si Si O Hf O O Hf O Hf O O Hf O Hf O O O O O Hf Hf O O Hf O O O O Hf O O Hf O O O O O O O Hf Hf O O O O Hf O Hf O Hf Hf O O Hf Hf Hf O O Hf O O Hf O Hf O O O O Hf O Hf O O O O Be O O Ho Ho O Be Ho O Ho O O Be O Ho Be Ho O Be O Be O O O O O O", "tags": "011100011011011010010101011011011011110001000101111110110001100010011101221111111222212112211211212112111122122121222221122211212222211122112121111111111111111111111111111", "positions_angstrom": [[1.367, 3.552, 9.228], [0.823, 4.9, 11.641], [6.93, 4.787, 9.741], [4.314, 5.283, 12.894], [2.68, 0.043, 7.433], [1.785, 3.06, 7.732], [7.221, 2.867, 6.117], [4.774, 10.417, 13.042], [9.004, 10.168, 10.987], [1.906, 1.447, 7.665], [3.055, 8.548, 15.079], [5.019, 9.062, 12.137], [5.672, 4.278, 8.82], [8.686, 7.955, 14.329], [5.04, 6.178, 15.123], [3.459, 10.0, 8.779], [4.976, 2.96, 11.827], [0.466, 3.497, 6.807], [2.461, 7.602, 8.759], [1.149, 1.651, 15.274], [6.526, 1.433, 5.716], [10.115, 7.982, 13.566], [8.234, 2.994, 7.469], [7.454, 10.233, 10.698], [9.153, 5.465, 6.739], [5.454, 6.254, 13.571], [8.109, 2.56, 11.56], [6.089, 9.77, 6.95], [7.127, 1.247, 11.251], [1.604, 9.075, 15.449], [8.081, 5.749, 9.058], [10.458, 9.518, 11.018], [1.836, 2.533, 11.548], [5.876, 3.805, 6.33], [6.842, 8.941, 18.996], [10.226, 8.229, 11.954], [5.231, 7.795, 13.114], [1.814, 3.94, 10.742], [10.291, 7.312, 8.052], [7.688, 7.738, 7.528], [4.943, 3.433, 7.641], [9.684, 2.208, 11.644], [8.811, 6.591, 7.86], [9.366, 3.856, 6.587], [3.839, 0.305, 6.286], [3.955, 8.638, 10.944], [5.399, 0.698, 6.682], [3.29, 4.599, 10.617], [5.881, 6.848, 17.451], [6.258, 5.705, 19.568], [0.367, 9.227, 14.326], [0.489, 5.115, 13.243], [5.21, 5.62, 18.224], [5.242, 8.067, 8.74], [7.845, 3.624, 10.398], [9.544, 4.585, 13.78], [3.756, 8.474, 9.311], [8.5, 3.417, 5.198], [6.584, 8.789, 8.117], [6.506, 9.246, 11.51], [0.516, 6.67, 13.722], [1.533, 9.385, 7.137], [3.312, 3.668, 7.43], [7.314, 9.8, 9.166], [5.942, 5.367, 10.932], [0.505, 9.265, 9.53], [5.182, 1.82, 7.872], [0.633, 1.656, 12.15], [7.5, 2.986, 13.01], [4.653, 4.484, 11.493], [1.046, 8.33, 8.316], [0.896, 0.131, 11.712], [8.418, 9.631, 23.268], [4.92, 0.567, 24.795], [2.709, 3.306, 18.913], [1.172, 0.153, 19.736], [1.904, 6.8, 20.783], [5.715, 1.833, 13.343], [8.226, 9.343, 21.162], [5.219, 9.45, 21.047], [10.123, 2.857, 20.667], [10.166, 5.499, 22.987], [1.414, 4.38, 23.272], [3.168, 0.243, 22.984], [3.167, 5.49, 22.977], [4.925, 2.932, 14.723], [10.168, 0.248, 22.976], [7.418, 3.573, 18.695], [1.725, 5.292, 19.309], [6.668, 6.966, 24.369], [1.416, 0.565, 24.796], [3.164, 0.701, 19.445], [5.12, 10.446, 19.342], [1.414, 3.007, 24.746], [8.903, 0.121, 17.356], [4.756, 6.918, 21.199], [4.913, 3.009, 24.75], [8.518, 5.275, 19.138], [3.166, 2.965, 22.79], [8.543, 6.865, 20.445], [6.802, 2.727, 20.504], [8.415, 5.819, 24.802], [10.292, 1.998, 16.15], [2.234, 2.705, 15.917], [10.279, 4.184, 19.092], [1.476, 4.159, 21.088], [10.167, 8.222, 22.789], [6.667, 8.22, 22.786], [6.639, 7.847, 20.752], [10.168, 6.969, 24.374], [4.918, 5.817, 24.791], [8.837, 5.843, 17.216], [10.168, 2.972, 22.788], [8.439, 4.148, 21.08], [3.168, 6.964, 24.365], [3.168, 8.216, 22.781], [10.169, 1.715, 24.37], [6.669, 0.248, 22.978], [6.668, 1.713, 24.374], [3.225, 2.584, 20.771], [10.025, 1.424, 19.159], [8.419, 0.565, 24.796], [1.417, 9.63, 23.268], [3.168, 1.714, 24.374], [10.485, 7.825, 20.651], [5.037, 1.696, 20.687], [8.417, 8.261, 24.742], [2.894, 1.8, 17.619], [4.917, 8.258, 24.739], [8.42, 3.007, 24.744], [4.917, 4.376, 23.271], [6.668, 5.495, 22.98], [8.418, 4.382, 23.274], [1.326, 1.655, 21.026], [1.429, 5.515, 17.116], [4.656, 9.225, 17.78], [1.42, 8.259, 24.74], [4.919, 9.63, 23.268], [1.385, 9.319, 21.199], [8.406, 10.492, 19.456], [1.42, 5.818, 24.798], [1.282, 0.634, 17.755], [6.662, 2.968, 22.793], [10.149, 9.317, 19.373], [3.247, 7.261, 21.489], [6.735, 1.121, 18.944], [8.373, 1.574, 20.908], [10.128, 4.352, 16.08], [8.333, 9.957, 15.443], [6.697, 8.765, 16.147], [6.032, 8.42, 17.638], [7.305, 6.506, 15.726], [0.674, 1.775, 13.751], [3.502, 4.586, 15.262], [1.95, 0.24, 15.483], [0.302, 6.761, 18.917], [7.921, 4.316, 13.931], [4.671, 1.239, 17.063], [4.735, 9.796, 15.651], [0.796, 6.963, 17.408], [6.457, 2.686, 16.687], [0.914, 8.294, 16.672], [4.829, 5.568, 20.471], [4.756, 4.146, 21.111], [10.19, 1.057, 17.528], [6.719, 0.871, 14.937], [7.799, 4.074, 15.538], [1.546, 4.469, 14.26], [6.977, 5.696, 13.574], [5.031, 4.333, 17.244], [3.81, 5.762, 19.061]]}, "structure_after_r2SCAN": {"cell_angstrom": [10.5, 10.5, 30.0], "elements": "O O Si O Si Si Si O O O O Si O O O O O O O Si O Si O Si O Si Si O O Si O Si O O O O O Si O O Si O Si Si O O Si O O O O Si Si O O O Si O Si O O O O O O O O Si O Si Si O Hf O O Hf O Hf O O Hf O Hf O O O O O Hf Hf O O Hf O O O O Hf O O Hf O O O O O O O Hf Hf O O O O Hf O Hf O Hf Hf O O Hf Hf Hf O O Hf O O Hf O Hf O O O O Hf O Hf O O O O Be O O Ho Ho O Be Ho O Ho O O Be O Ho Be Ho O Be O Be O O O O O O", "tags": "011100011011011010010101011011011011110001000101111110110001100010011101221111111222212112211211212112111122122121222221122211212222211122112121111111111111111111111111111", "positions_angstrom": [[1.367, 3.552, 9.228], [0.919, 4.788, 11.626], [6.965, 4.734, 9.734], [4.402, 5.095, 12.914], [2.68, 0.043, 7.433], [1.785, 3.06, 7.732], [7.221, 2.867, 6.117], [4.87, 10.264, 13.044], [9.009, 9.909, 11.116], [1.906, 1.447, 7.665], [3.284, 8.45, 14.814], [5.05, 8.912, 12.128], [5.672, 4.278, 8.82], [8.869, 7.706, 14.244], [5.165, 6.022, 15.107], [3.459, 10.0, 8.779], [5.102, 2.808, 11.77], [0.466, 3.497, 6.807], [2.461, 7.602, 8.759], [1.298, 1.484, 15.173], [6.526, 1.433, 5.716], [10.305, 7.782, 13.518], [8.234, 2.994, 7.469], [7.496, 10.11, 10.715], [9.153, 5.465, 6.739], [5.556, 6.084, 13.557], [8.194, 2.467, 11.479], [6.089, 9.77, 6.95], [7.226, 1.141, 11.208], [1.841, 8.911, 15.283], [8.081, 5.749, 9.058], [10.513, 9.383, 11.048], [1.917, 2.396, 11.474], [5.876, 3.805, 6.33], [7.065, 8.605, 18.852], [10.434, 8.032, 11.904], [5.324, 7.606, 13.034], [1.898, 3.837, 10.732], [10.291, 7.312, 8.052], [7.688, 7.738, 7.528], [4.943, 3.433, 7.641], [9.768, 2.094, 11.513], [8.811, 6.591, 7.86], [9.366, 3.856, 6.587], [3.839, 0.305, 6.286], [3.944, 8.581, 10.943], [5.399, 0.698, 6.682], [3.386, 4.455, 10.607], [6.141, 6.561, 17.364], [6.498, 5.352, 19.433], [0.496, 9.056, 14.279], [0.647, 4.97, 13.237], [5.446, 5.323, 18.094], [5.242, 8.067, 8.74], [7.895, 3.543, 10.327], [9.683, 4.497, 13.774], [3.756, 8.474, 9.311], [8.5, 3.417, 5.198], [6.584, 8.789, 8.117], [6.51, 9.117, 11.452], [0.764, 6.52, 13.704], [1.533, 9.385, 7.137], [3.312, 3.668, 7.43], [7.314, 9.8, 9.166], [6.008, 5.265, 10.957], [0.505, 9.265, 9.53], [5.182, 1.82, 7.872], [0.697, 1.551, 12.093], [7.636, 2.866, 12.946], [4.741, 4.332, 11.499], [1.046, 8.33, 8.316], [0.935, 0.008, 11.726], [8.664, 9.208, 23.107], [5.166, 0.143, 24.634], [2.967, 2.964, 18.749], [1.406, -0.215, 19.56], [2.132, 6.372, 20.7], [5.852, 1.671, 13.29], [8.465, 8.94, 20.999], [5.449, 9.041, 20.896], [10.379, 2.5, 20.504], [10.411, 5.075, 22.825], [1.659, 3.956, 23.111], [3.414, -0.18, 22.822], [3.412, 5.067, 22.816], [5.085, 2.762, 14.654], [10.414, -0.175, 22.814], [7.598, 3.208, 18.537], [1.981, 4.953, 19.169], [6.913, 6.543, 24.207], [1.661, 0.142, 24.635], [3.396, 0.355, 19.26], [5.343, 10.079, 19.229], [1.659, 2.584, 24.585], [9.125, -0.182, 17.204], [5.004, 6.511, 21.082], [5.158, 2.585, 24.589], [8.699, 4.89, 19.0], [3.411, 2.541, 22.629], [8.804, 6.488, 20.263], [7.028, 2.316, 20.368], [8.66, 5.395, 24.641], [10.473, 1.801, 16.109], [2.408, 2.495, 15.835], [10.512, 3.879, 18.923], [1.708, 3.753, 20.918], [10.412, 7.798, 22.628], [6.912, 7.796, 22.624], [6.879, 7.464, 20.595], [10.413, 6.545, 24.213], [5.162, 5.394, 24.63], [9.055, 5.553, 17.12], [10.414, 2.549, 22.627], [8.669, 3.751, 20.912], [3.413, 6.54, 24.204], [3.412, 7.793, 22.62], [10.414, 1.292, 24.209], [6.914, -0.176, 22.817], [6.913, 1.29, 24.212], [3.452, 2.197, 20.611], [10.255, 1.085, 19.013], [8.664, 0.142, 24.635], [1.662, 9.207, 23.106], [3.413, 1.29, 24.213], [10.728, 7.467, 20.473], [5.257, 1.289, 20.578], [8.662, 7.837, 24.58], [3.11, 1.464, 17.448], [5.162, 7.835, 24.578], [8.664, 2.584, 24.582], [5.162, 3.952, 23.11], [6.913, 5.071, 22.819], [8.663, 3.959, 23.112], [1.561, 1.261, 20.864], [1.765, 5.22, 16.929], [4.868, 8.922, 17.621], [1.665, 7.835, 24.579], [5.164, 9.206, 23.106], [1.636, 8.929, 21.012], [8.631, 10.128, 19.308], [1.665, 5.394, 24.636], [1.486, 0.31, 17.587], [6.908, 2.545, 22.631], [10.367, 8.971, 19.212], [3.489, 6.834, 21.358], [6.942, 0.762, 18.819], [8.611, 1.182, 20.761], [10.338, 4.116, 16.019], [8.511, 9.717, 15.311], [6.915, 8.509, 16.019], [6.249, 8.133, 17.498], [7.523, 6.258, 15.646], [0.713, 1.688, 13.692], [3.627, 4.408, 15.261], [2.12, 0.084, 15.285], [0.691, 6.507, 18.719], [8.065, 4.138, 13.894], [4.882, 0.945, 16.845], [4.997, 9.559, 15.522], [1.208, 6.704, 17.24], [6.646, 2.435, 16.556], [1.29, 8.039, 16.514], [5.079, 5.184, 20.333], [4.996, 3.752, 20.937], [10.399, 0.763, 17.404], [6.924, 0.66, 14.804], [7.949, 3.849, 15.464], [1.691, 4.257, 14.206], [7.082, 5.515, 13.542], [5.245, 4.064, 17.099], [4.053, 5.441, 18.936]]}, "notes_on_the_results": {"known_limit": "Where our DFT code holds a lanthanide's 4f shell in the core, it uses pslibrary's PAW files with an added f projector. That projector was set by agreement with VASP, so a repeat in VASP isn't wholly independent. "}, "run_times": ["melt and quench of 2 cells with the learned potential PET-MAD, 64 runs (171 atoms): 2,297 to 5,352 s each on 4 vCPUs (AMD EPYC, Intel Xeon).", "r²SCAN relaxation in our DFT code, 128 runs (171 atoms): 134 to 730 s each on 16 vCPUs (AMD EPYC, Intel Xeon).", "HSE06 single point in our DFT code, 4 runs (171 atoms): 404 to 484 s each on 16 vCPUs (AMD EPYC)."]}